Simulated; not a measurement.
{"material": "amorphous Ge₂₁Te₅₀Se₂₉", "nominal_atomic_percent": {"Ge": 21.0, "Se": 29.0, "Te": 50.0}, "how_its_cells_were_made": "A learned potential (a NEP) cooled 6 melts of about 100 atoms (starting temperature 1200 K) at 0.7 K/ps, under 0.3 GPa, and another, PET-MAD, annealed them. VASP, in r²SCAN+rVV10 without spin, then relaxed each glass's atoms and volume at 0 K. The melts were cooled under a load, which was chosen to bring six trial glasses near their measured densities. So fast a quench leaves more disorder than a real glass has, and the composition may really crystallise or unmix.", "cell": "Number 2 of 6. One cell's values scatter about the glass's.", "atoms_in_the_cell": {"Ge": 21, "Se": 29, "Te": 50}, "structure": {"method": "A learned potential's quench, last relaxed in r²SCAN+rVV10 by our DFT code.", "cubic_cell_side_angstrom": 15.046, "positions_angstrom": {"Ge": [[14.9, 9.35, 10.16], [7.24, 13.24, 8.24], [9.55, 5.57, 5.52], [5.2, 1.04, 7.03], [6.08, 9.71, 7.74], [12.7, 2.28, 11.12], [0.66, 9.7, 7.22], [6.99, 8.18, 4.58], [10.83, 3.77, 8.11], [6.77, 6.47, 1.22], [8.46, 12.85, 11.79], [9.24, 10.61, 6.35], [12.61, 0.56, 7.98], [12.83, 10.63, 5.36], [10.15, 11.3, 15.02], [10.24, 5.07, 11.4], [12.5, 14.36, 4.62], [0.39, 15.0, 10.25], [11.64, 2.8, 4.6], [6.95, 5.97, 11.05], [0.57, 7.59, 4.34]], "Se": [[7.3, 6.23, 5.95], [1.57, 10.68, 9.2], [0.59, 5.34, 5.26], [14.85, 11.59, 6.07], [14.43, 13.45, 11.72], [11.32, 0.76, 9.95], [8.36, 9.24, 8.09], [5.46, 11.74, 8.83], [14.47, 14.21, 8.25], [12.3, 4.57, 10.2], [9.41, 3.16, 5.37], [9.11, 6.98, 10.61], [5.44, 7.53, 2.89], [1.02, 7.82, 11.65], [8.82, 3.18, 11.11], [9.23, 12.91, 9.53], [8.13, 8.1, 0.16], [6.66, 0.45, 8.85], [11.11, 14.5, 6.57], [10.34, 6.3, 3.35], [13.14, 10.42, 11.26], [11.03, 6.08, 7.24], [2.19, 8.74, 5.71], [8.53, 11.88, 1.61], [14.15, 8.18, 8.21], [5.56, 9.86, 5.43], [0.03, 2.26, 10.79], [11.66, 0.97, 3.11], [11.42, 10.67, 7.28]], "Te": [[9.31, 10.54, 12.63], [0.65, 10.99, 2.2], [13.09, 8.13, 4.74], [4.13, 14.96, 3.49], [6.3, 9.66, 14.21], [8.12, 0.75, 1.84], [0.47, 2.69, 2.01], [13.47, 4.6, 13.88], [13.89, 11.2, 0.08], [2.24, 3.19, 8.24], [4.47, 7.87, 8.55], [7.03, 13.66, 0.28], [1.13, 7.76, 1.88], [1.29, 3.81, 14.65], [6.19, 2.67, 1.04], [6.11, 0.72, 13.18], [3.03, 14.63, 7.11], [4.91, 5.56, 14.73], [8.16, 4.45, 2.09], [2.14, 3.96, 3.82], [12.19, 2.06, 13.63], [1.49, 5.56, 9.46], [7.99, 12.87, 5.79], [9.43, 14.71, 13.38], [3.01, 5.03, 11.76], [11.69, 13.35, 14.56], [2.9, 14.3, 9.88], [0.01, 14.93, 4.81], [5.41, 8.09, 11.14], [6.99, 3.95, 9.27], [5.18, 12.72, 2.38], [11.86, 12.14, 3.46], [4.7, 3.68, 7.03], [3.36, 1.79, 13.97], [12.34, 4.68, 2.96], [6.89, 4.37, 13.15], [6.47, 0.83, 4.78], [10.82, 5.73, 13.82], [11.77, 9.51, 1.01], [14.42, 7.71, 13.63], [3.28, 2.32, 11.16], [0.92, 13.9, 2.42], [2.9, 13.3, 13.88], [3.9, 9.35, 0.67], [0.25, 14.09, 14.02], [12.09, 8.18, 12.19], [5.87, 13.23, 12.0], [9.21, 9.38, 4.0], [2.77, 10.54, 13.48], [13.25, 2.86, 6.8]]}}, "density": {"method": "The volume that VASP's r²SCAN+rVV10 gave after the learned potential's quench.", "known_error": "It was about 4% under the measured density in 32 chalcogenide glasses and films.", "g_per_cm3": 4.97}, "thermal_conductivity": {"method": "Calculated by the harmonic theory of Allen and Feldman, in r²SCAN+rVV10 without spin, by our plane-wave PAW DFT code. That relaxed the cell's atoms again at its volume, to 0.003 eV/Å, and found its force constants by perturbation theory, at 300 eV and Γ. They were interpolated to 4×4×4 wavevectors, with the long-ranged forces of the Born charges. A mode's diffusivity sums its couplings to the others by the heat flux, and we gave that sum's delta function a Gaussian's standard deviation of 0.31 meV, which is four spacings of the lower half of the modes. The modes have Bose–Einstein statistics, and the structure is frozen at every temperature. Anharmonicity, the long free paths of sound waves, any electrons' heat and a film's interfaces are left out.", "known_error": "It usually reads low, and it failed its check on changes. For about 35 chalcogenide glasses and films at room temperature, it gave a median of about 0.75 of the measured value, and 0.6 to 1.15 for eight in ten. Most bulk selenides read about 0.7, as did Ge₂Sb₂Te₅, the best-measured film, while one laboratory's films and two Te-rich glasses mostly read high. It followed the changes among bulk Ge–Ga–Se glasses, but among like tellurides it did worse than assuming none. Other temperatures are unchecked, and many such glasses soften or crystallise below 600 K.", "at_300_k_w_per_m_k": 0.129, "along_x_y_and_z_at_300_k_w_per_m_k": [0.117, 0.136, 0.135], "by_temperature_w_per_m_k": {"100 K": 0.121, "150 K": 0.126, "200 K": 0.128, "250 K": 0.129, "300 K": 0.129, "400 K": 0.13, "500 K": 0.13, "600 K": 0.13}}, "dielectric_response": {"method": "Perturbation theory in r²SCAN+rVV10 by our DFT code, on one shifted k-point, with the ions' part from the harmonic modes at Γ. One soft mode can dominate that part in a cell.", "known_error": "These weren't checked against measurements, and defect levels in a quenched cell's gap can inflate them. In 99 chalcogenide cells the electronic constant was a median 6% above that of a method in VASP, and the static one 9%. In this cell, the program warned that the k-points may be too few for this response.", "electronic_dielectric_constant": 11.3, "static_dielectric_constant": 27.0, "mean_born_charges_e": {"Ge": 2.38, "Se": -1.51, "Te": -0.12}}, "run_times": ["r²SCAN+rVV10 relaxation, perturbation theory with a field and Allen–Feldman sums in our DFT code (100 atoms): 3,265 s on 16 vCPUs (AMD EPYC)."]}